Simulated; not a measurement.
{"formula": "LaIrPdSb2", "space_group": "P4/nmm", "property": "Mössbauer parameters", "of": {"nucleus": "193Ir"}, "method": {"name": "r²SCAN", "program": "dft", "known_error": "These runs use's own PAW data, which differ from the ground state's."}, "notes": ["Spin–orbit coupling is left out, which can move the gradients at and beside Ir and Sb. In our tests it moved some heavy elements' by next to nothing, and Bi's in Bi₂Se₃ by over half."], "values": {"sites": {"Ir": {"isomer_shift_mm_per_s": -0.03, "quadrupole_splitting_mm_per_s": -1.38, "Vzz_1e21_V_per_m2": -8.96, "asymmetry": 0, "Vzz_axis": "along c (towards a neighbouring Sb)"}}}, "structure": {"origin_choice": 2, "cell": {"a": 4.64, "c": 10.415}, "sites": [["La", "2c", 0.25, 0.25, 0.2478], ["Ir", "2c", 0.25, 0.25, 0.6159], ["Pd", "2a", 0.75, 0.25, 0], ["Sb", "2b", 0.75, 0.25, 0.5], ["Sb", "2c", 0.25, 0.25, 0.8657]], "relaxed_in": "r²SCAN", "starting_structure": "a guess, made by putting other elements into a known structure and scaling its cell"}, "ground_state": {"method": "r²SCAN", "program": "dft", "energy_above_hull_meV_per_atom": 0, "magnetic_order": "none"}, "notes_on_the_results": {"notes": ["The parameters are for atoms at rest. Velocities are for the γ ray of 73 keV. The splitting has the sign of eQVzz, for the ground level's tabulated quadrupole moment Q of +751 mb (Stone, IAEA, INDC(NDS)-0833, 2021).", "By Löwdin's projections in the DFT code, Ir's d orbitals hold 8.24 electrons, and dxy + dx²−y² − (dxz + dyz)/2 − dz² is −0.13, with z along the axis of Vzz. These counts move charge from anions to cations, so they compare only between sites with like neighbours, and to about 0.03 electron. A positive imbalance makes Vzz more positive, but uneven p orbitals, which aren't counted, often outweigh it.", "The isomer shift is against Ir metal, from the density at the nucleus by a straight line that is fitted to the measured shifts of 7 sites. So few sites make the known error itself unsure, and five of them are complex ions, which we calculated in salts of our own choice."]}, "run_times": {"this_property": ["r²SCAN single point with electric field gradients (10 atoms, 1,800 k-points): 71 s on 4 vCPUs (Intel Xeon).", "r²SCAN single point with electric field gradients on a coarser k-mesh as a check (10 atoms, 784 k-points): 59 s on 4 vCPUs (Intel Xeon).", "r²SCAN single point (10 atoms, 384 k-points): 26 s on 4 vCPUs (AMD EPYC).", "Together these used 10 vCPU-minutes."]}}